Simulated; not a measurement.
{"formula": "BaMg10Al2", "space_group": "Fmmm", "property": "orbital make-up of the electronic states", "method": {"name": "r²SCAN, with Löwdin's projections of the states", "program": "our DFT code", "known_error": "In our tests on 61 crystals, our DFT code and VASP agreed within 0.05 eV on a centre and 1 point on a share nine times in ten, but another choice of orbitals often changes a share by 10 to 60% of itself, and typically moves a centre by 0.1 eV, or by 0.3 for an early metal's d and 0.7 for a metal's p."}, "notes": ["Our DFT code projects the states on free atoms' orbitals, made orthogonal by Löwdin's method, and our own script averages over energy, so counts and shares are approximate.", "A shell's centre is the mean energy of the middle 80% of its filled states, over all its element's atoms, and its marks are the means around their 10% and 90% points. Its count includes its share of the bonds, so a formally empty shell has one too.", "Energies are from the Fermi level, and states are counted down to −17 eV. A shell may have gaps between its marks, so its centre is a mean and needn't be a level. Weight in a distant band can pull a mark far out, and the centre too.", "Densities of states are of both spins, and are converged to about 5%, except beside narrow peaks and in dips. Those at the Fermi level are averaged over about 0.1 eV, so beside a steep edge they take in its tail.", "The empty d shell of Ba is projected on for the shares, and not for the counts.", "The d shell of Ba is wide enough to take in part of the neighbours' states, so its weight at the Fermi level can be too high.", "These states are calculated without spin–orbit coupling, which would split Ba 5p."], "caution": "Some of these results are doubtful; see the notes after them.", "structure": {"cell": {"a": 5.849, "b": 14.572, "c": 14.575}, "sites": [["Ba", "4a", 0, 0, 0], ["Mg", "8d", 0.25, 0, 0.25], ["Mg", "16m", 0, 0.1141, 0.3928], ["Mg", "16m", 0, 0.1809, 0.1736], ["Al", "8e", 0.25, 0.25, 0]], "relaxed_in": "r²SCAN", "starting_structure": "a calculated one from the Alexandria database"}, "values": {"filled_shells": {"Ba 5p": {"electrons_per_atom": 6.0, "centre_eV": -13.61, "lower_mark_eV": -13.6, "upper_mark_eV": -13.6}, "Al 3p": {"electrons_per_atom": 3.4, "centre_eV": -2.54, "lower_mark_eV": -5.5, "upper_mark_eV": -0.6}}, "states_at_the_fermi_level_per_eV_per_atom": 0.4, "mean_states_per_eV_per_atom_in_ranges_from_the_fermi_level": {"−1.5 to 0 eV": 0.44, "−0.3 to 0 eV": 0.42, "0 to 0.3 eV": 0.33, "0 to 1.5 eV": 0.41}, "shares_at_the_fermi_level_percent": {"Ba 5d": 18, "Al 3p": 18, "the rest": 64}, "states_at_the_fermi_level_per_eV_per_atom_of_its_element": {"Ba 5d": 0.94, "Al 3p": 0.45}}, "ground_state": {"method": "r²SCAN", "program": "our DFT code", "energy_above_hull_meV_per_atom": 13, "magnetic_order": "none"}, "notes_on_the_results": {"notes": ["Within 1.5 eV of the Fermi level the density of states, per eV and atom and averaged over about 0.1 eV, is highest (0.56) at +1.35 eV. Within 1.5 eV of the Fermi level it is lowest (0.32) at +0.20 eV.", "The rest of the states lies in shells that aren't named, such as most elements' outer s, or in no orbital, as between the atoms. At the Fermi level it is so large that the named shells are a poor description. Most metals' empty p shells aren't projected on, so their neighbours' counts and shares take in part of that weight."]}, "run_times": {"this_property": ["Our DFT code, r²SCAN single point with density of states, 2 runs (13 atoms, 7×7×7 k-mesh, 13×13×13 k-mesh for the density of states): 39 to 41 s each on 16 vCPUs (AMD EPYC).", "Of these, the runs added for the analysis of the shells (methods run: r²SCAN) used 10 vCPU-minutes.", "Of these, the runs added for the analysis of the Fermi level (methods run: r²SCAN) used 11 vCPU-minutes.", "A calculation may also rest on runs that weren't added for it."]}}